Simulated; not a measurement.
{"formula": "Hf3Pt12Ga", "space_group": "P4/mmm", "property": "Bader charges", "method": {"name": "r²SCAN, with Bader's analysis of the density", "program": "our DFT code", "known_error": "In our tests on over 100 crystals, our DFT code's and VASP's mean charges of an element differed by 0.01 e in the median, and by about 0.3 e at most, in perchlorates, where our DFT code's match a calculation with all the electrons."}, "notes": ["Sites are numbered by element in the order of the structure's list, and are given only where an element's atoms differ by 0.05 e or more.", "A Bader charge is not an oxidation state: in a salt it's usually smaller, and in an alloy it also counts how the atoms share the space.", "Our own script averages the atoms' charges, and gives any maximum of the density on a bond between two like atoms of a non-metal or metalloid to those atoms.", "Electrons between the atoms, as in an electride, count as an atom's unless the density has a maximum there.", "The values leave out spin–orbit coupling."], "values": {"mean_charges_e": {"Hf": 2.0, "Pt": -0.58, "Ga": 0.94}, "charges_of_unlike_sites_e": {"Pt1": -0.67, "Pt2": -0.36, "Pt3": -0.64, "Pt4": -0.65, "Pt5": -0.51}, "mean_basin_volumes_Å3": {"Hf": 11.3, "Pt": 17.3, "Ga": 10.8}}, "structure": {"cell": {"a": 3.989, "c": 15.892}, "sites": [["Hf", "1a", 0, 0, 0], ["Hf", "2g", 0, 0, 0.255], ["Pt", "1c", 0.5, 0.5, 0], ["Pt", "1d", 0.5, 0.5, 0.5], ["Pt", "2h", 0.5, 0.5, 0.2521], ["Pt", "4i", 0, 0.5, 0.1262], ["Pt", "4i", 0, 0.5, 0.3775], ["Ga", "1b", 0, 0, 0.5]], "relaxed_in": "r²SCAN", "starting_structure": "a calculated one from the Alexandria database"}, "ground_state": {"method": "r²SCAN", "program": "our DFT code", "energy_above_hull_meV_per_atom": 0, "magnetic_order": "none"}, "run_times": {"this_property": ["Our DFT code, r²SCAN single point with Bader charges (16 atoms, 864 k-points): 26 s on 16 vCPUs (AMD EPYC)."]}}